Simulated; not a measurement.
{"formula": "Gd3AgSiS7", "space_group": "P6_3", "property": "electric field gradients and quadrupole couplings", "method": {"name": "r²SCAN", "program": "dft", "known_error": "In our tests on 74 crystals, none a known magnet or with a U, 83 quadrupole couplings lay typically 10% from the measured ones, but small ones can be far off, and in four salts with nearly degenerate d orbitals Fe's Mössbauer splittings were mostly 1.6 to 3 times too large."}, "notes": ["The gradients are for atoms at rest. Vzz is the tensor's principal value of largest size. A coupling is the size of eQVzz/h, for the isotope's tabulated quadrupole moment Q (Stone, IAEA, INDC(NDS)-0833, 2021). A site's number counts its element's sites in the structure's order.", "Spin–orbit coupling is left out, which can move the gradients at and beside Gd. In our tests it moved some heavy elements' by next to nothing, and Bi's in Bi₂Se₃ by over half.", "The gradient at Gd is less sure than the known error says: in our tests on three metals, Gd's was 0.4 to 1.6 times the measured one.", "The gradients are those of the magnetic state, whose order, uneven filling of the orbitals or slight distortion can give a site a gradient or an asymmetry that the structure's symmetry forbids. Where it makes a site's atoms differ, the largest is given. An NQR line leaves out the hyperfine field of that order, which would split it.", "The remaining notes are on the crystal's structure and ground state.", "The gap in r²SCAN is typically 20 to 30% too narrow, by our tests.", "r²SCAN can choose the wrong magnetic order, or give one to a crystal that really has none."], "caution": "The crystal's structure or ground state is in some doubt; see the notes after the results.", "values": {"sites": {"Ag": {"Vzz_1e21_V_per_m2": 16.8, "asymmetry": 0.0}, "Gd": {"Vzz_1e21_V_per_m2": -9.66, "asymmetry": 0.61, "isotope": "155Gd", "quadrupole_coupling_size_MHz": 297, "highest_NQR_line_MHz": 157}, "Si": {"Vzz_1e21_V_per_m2": -1.07, "asymmetry": 0.0}, "S1": {"Vzz_1e21_V_per_m2": 9.39, "asymmetry": 0.0, "Vzz_axis": "along c (towards a neighbouring Si)", "isotope": "33S", "quadrupole_coupling_size_MHz": 15.7, "highest_NQR_line_MHz": 7.87}, "S2": {"Vzz_1e21_V_per_m2": 3.17, "asymmetry": 0.76, "Vzz_axis": "towards a neighbouring Ag", "isotope": "33S", "quadrupole_coupling_size_MHz": 5.32, "highest_NQR_line_MHz": 2.9}, "S3": {"Vzz_1e21_V_per_m2": 9.84, "asymmetry": 0.12, "Vzz_axis": "towards a neighbouring Si", "isotope": "33S", "quadrupole_coupling_size_MHz": 16.5, "highest_NQR_line_MHz": 8.28}}}, "structure": {"cell": {"a": 10.131, "c": 5.685}, "sites": [["Ag", "2a", 0, 0, 0], ["Gd", "6c", 0.1256, 0.3603, 0.4385], ["Si", "2b", "1/3", "2/3", 0.8472], ["S", "2b", "1/3", "2/3", 0.2166], ["S", "6c", 0.0955, 0.2711, 0.9594], ["S", "6c", 0.1123, 0.5884, 0.6991]], "relaxed_in": "r²SCAN", "starting_structure": "a guess, made by putting other elements into another crystal's structure, and relaxing or resizing it with learned potentials"}, "ground_state": {"method": "r²SCAN", "program": "dft", "energy_above_hull_meV_per_atom": 0, "magnetic_order": "ferrimagnetic", "kind_of_order_is_decided_in_this_method": false}, "notes_on_the_results": {"notes": ["By Löwdin's projections, S1's p orbital along the axis of Vzz holds 1.36 electrons, and the two across it 1.68 each on average; S2's p orbital along the axis of Vzz holds 1.58 electrons, and the two across it 1.61 each on average; S3's p orbital along the axis of Vzz holds 1.37 electrons, and the two across it 1.65 each on average. These counts move charge from anions to cations, so they compare only between sites with like neighbours, and to about 0.03 electron. In our tests such counts followed large changes of a gradient, but not always those of about 10%.", "The remaining notes are on the crystal's structure and ground state.", "The magnetic order is undecided, since the lowest states are too close to rank with confidence.", "The gap depends on the order: in r²SCAN and on the same k-points, another state, with opposed spins and no net moment, has a gap that is 0.06 eV wider."]}, "run_times": {"this_property": ["r²SCAN single point with electric field gradients (24 atoms, 128 k-points, spin-polarised): 3.3 min on 16 vCPUs (Intel Xeon).", "r²SCAN single point (24 atoms, 128 k-points, spin-polarised): 6.2 min on 16 vCPUs (Intel Xeon).", "Together these used 2.5 vCPU-hours."]}}